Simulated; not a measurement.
{"formula": "LaPdSbO6", "space_group": "P312", "property": "point defect", "of": {"defect": "Mg on La's site"}, "method": {"name": "r²SCAN supercell at one k-point, searched from several starting structures in PBEsol, corrected for its size, and set against HSE06's band edges", "program": "VASP 6.6.1, with our DFT code for the band edges and the permittivity, and pydefect 0.10.1 for the correction", "known_error": "Twenty-four acceptors' levels were 0.26 eV from measured ones on average, and mostly too deep, and localised holes were up to 0.8 eV too deep; formation energies were 0.5 eV off for Schottky and Frenkel pairs, nearly all in halides, and a like calculation of neutral oxygen vacancies was 0.8 eV off."}, "notes": ["Charges from +1 to −1 were calculated, in a supercell of 72 atoms whose images lie 10.5 Å apart. There, at one mean-value k-point, away from Γ, VASP relaxed twelve defect structures with PBEsol, and then, with r²SCAN, the best at each charge that the defect held. A relaxation stops, often at its first step in the second functional, once it is predicted to gain under 4 meV more in the first or 8 meV in the second, and that gain is counted. One that runs out of steps may have up to 50 meV left. The size correction (after Kumagai and Oba) uses a static permittivity of 12.9 to 15.3 by axis.", "Only the nearest neighbours are listed, so longer bonds may be left out. In such a compound of Pd, HSE06's gap may be too wide as well as too narrow, and the levels' depths err with it. The edges' error also passes into the formation energies of charged states, and of those with a shallow or localised carrier.", "The remaining notes are on the crystal's structure and ground state.", "In our tests on compounds of Rh, Ir, Pd, Pt or Au with oxygen or a halogen, the gap in r²SCAN was typically 30 to 50% narrower than HSE06's, which may itself be too wide."], "caution": "Some of these results are doubtful; see the notes after them.", "values": {"host_band_gap_eV": 3.55, "stable_charges": [0, -1], "further_charges_may_be_stable": true, "transition_levels": [{"charges": "0/-1", "above_valence_band_eV": 0.85, "below_conduction_band_eV": 2.7, "kind": "hole localised at the defect"}], "formation_energy_with_fermi_level_at_valence_band_top_eV": {"+1": 3.5, "0": 3.34, "-1": 4.2}, "formation_energy_with_fermi_level_in_mid_gap_eV": 2.42, "growth_for_these_energies": {"chemical_potentials_from_elements_at_0_K_eV": {"Mg": -5.77, "La": -9.06}, "in_equilibrium_with": ["solid LaSbO₄ from the Materials Project", "solid PdO from the Materials Project", "solid MgSb₂O₆ from the Materials Project", "solid La₃Mg₂Sb₃O₁₄ from our own calculations"]}, "unpaired_electrons": {"0": 1, "-1": 0}, "capture_of_a_carrier": {"charge_before": 0, "captures": "electron", "zero_phonon_line_eV": 2.7, "relaxation_energy_eV": 0.6, "mean_phonon_energy_meV": 54, "huang_rhys_factor": 11.0, "classical_barrier_to_nonradiative_capture_eV": 1.84, "emission_peak_if_radiative_eV": 2.1, "emission_width_at_300_K_eV": 0.48}}, "structure": {"cell": {"a": 5.232, "c": 5.237}, "sites": [["La", "1a", 0, 0, 0], ["Pd", "1d", "1/3", "2/3", 0.5], ["Sb", "1f", "2/3", "1/3", 0.5], ["O", "6l", 0.3673, 0.0014, 0.7107]], "relaxed_in": "r²SCAN", "starting_structure": "a calculated one, made by putting other elements into a structure from the Materials Project or the Crystallography Open Database and relaxing it with the learned potential PET-OMat"}, "ground_state": {"method": "r²SCAN", "program": "our DFT code", "energy_above_hull_meV_per_atom": 0, "magnetic_order": "none"}, "notes_on_the_results": {"notes": ["Aligned by the mean electrostatic potential, HSE06's valence-band top lies 0.92 eV below r²SCAN's, and its conduction-band bottom 0.44 eV above r²SCAN's, whose gap is 2.19 eV with the supercell's settings. These values leave out spin–orbit coupling, which narrows the ground state's gap by 0.05 eV. Unless it is said below, a deep level stays put while those edges move, so its depth changes by that edge's shift.", "At the level (0/−1) the hole is localised on and around one O (one with 1 Mg, 1 Pd and 1 Sb neighbours). Its energy is taken from the orbital that it empties, in the distorted cell with that orbital filled, since r²SCAN would spread it out, and moves with the valence-band top from r²SCAN to HSE06. It isn't known whether the defect can turn positive, since no starting structure put a second hole into the first one's distortion.", "At a charge of −1, it has 6 O at 2.30 to 2.42 Å, where La had 6 O at 2.44 Å. At a charge of 0 the defect has the localised hole. 46% of its orbital is on one O, with 30% on one Pd nearby. The O's bond to Sb, of 1.99 Å, lengthens by 0.10 Å, its bond to Pd, of 2.02 Å, shortens by 0.09 Å, and its bond to Mg, of 2.42 Å, lengthens by 0.30 Å.", "At a charge of +1 it or the atoms near it can rearrange, but the best such structure that was found misses being stable by 0.16 eV where it comes nearest: it has 5 O at 2.03 to 2.59 Å, where La had 6 O at 2.44 Å (of which 1 O is now 2.69 Å away), and lies 0.5 Å off the site, and one O atom has moved 1.2 Å off its site, and two O have formed a bond of 1.47 Å.", "By these energies the crystal can't form from O₂ at 1000 K and 1 bar (−1.10 eV for O), so the growth that needs the least of that gas is taken, whether or not it is the best.", "At a charge of 0 the defect can capture an electron from the conduction-band bottom, which frees 2.70 eV. The atoms then move, by 2.3 amu^½ Å in mass-weighted distance, and give 0.60 eV to phonons, so the emission peaks at 2.10 eV. Of that relaxation, 0.20 eV is the correction for the cell's size, mostly for the ions' polarisation beyond it. The motion and its forces are only those within the cell. By the forces that set off that motion, the phonons' mean energy is 54 meV, and so the Huang–Rhys factor is 11. That makes the band 0.43 eV wide at half its height in the cold, and 0.48 eV at 300 K. The two states' parabolas cross 1.8 eV up, which is the classical barrier to capture without light. Any error in HSE06's gap passes into these energies. Stiff modes rule the phonons' mean energy, so the Huang–Rhys factor is a lower bound. The electron is taken from its band's edge, though by this method it first traps itself in this crystal, by 0.79 eV, which would lower the zero-phonon line by as much. In our tests in GaN, this method's emission peaks were 0.15 to 0.9 eV too low.", "By this method a hole also traps itself in the perfect crystal, by 0.40 eV, so no more than the rest of its depth binds it to the defect."]}, "run_times": {"this_property": ["Our DFT code, r²SCAN single point (9 atoms, 81 k-points): 6 s on 4 vCPUs (AMD EPYC).", "Our DFT code, HSE06 single point with band energies (9 atoms, 81 k-points, bands at 7 k-points): 1.8 min on 16 vCPUs (AMD EPYC).", "Our DFT code, r²SCAN single point with band energies (9 atoms, 6×6×6 k-mesh, bands at 4 k-points): 10 s on 4 vCPUs (AMD EPYC).", "Our DFT code, r²SCAN DFPT Γ-point phonons, permittivity and Born charges with their ground state (9 atoms, 5×5×5 k-mesh, further k-points of its own for the field's response): 99 s on 4 vCPUs (Intel Xeon Platinum 8259CL).", "pydefect, finite-size charge corrections, 16 runs: 2 to 3 s each on 4 vCPUs, summing to 33 s.", "Its runs, timed or not, include those on the perfect crystal, and any on an element, but not those behind its hull of competing phases."]}}